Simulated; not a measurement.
{"formula": "C12H12AgCuN3O7", "space_group": "P-1", "property": "relaxed structure and formation energy", "method": {"name": "r²SCAN+rVV10", "program": "dft", "known_error": "On molecular and organic crystals with hydrogen in our tests, none with a Hubbard U, it put 14 formation energies 0.1 eV per atom below their measured enthalpies, and made volumes 5% too small, on average. Its competing phases and elements may have used any of our builds. Put on one zero, their energies agreed within 0.13 meV per atom in nine of ten, but about one magnetic run in fifty ended in another state."}, "notes": ["The hull is built from a list of measured and predicted phases of these elements, in the same method. Most of those were relaxed by a learned potential and then loosely by DFT, which in a few left the potential's cell as it was.", "In our tests the cohesive energies of 22 transition metals missed by 0.4 eV per atom on average, and a compound carries its elements' errors in proportion.", "The formation energy leaves out zero-point energy, which matters with so much hydrogen.", "An organic compound can lie far above the hull and still keep, since its bonds change only over high barriers.", "The groups are judged by their atoms' distances, and leave out bonds to metals.", "A label such as C1 counts that element's sites, in the structure's order.", "Our list of phases has no other structure of this formula, so none was compared.", "r²SCAN binds monovalent Cu in oxides too weakly against divalent Cu and the metal, by about 0.1 eV for each Cu atom in our test against measurement. So it makes Cu₂O unstable against CuO and Cu, though the real one is stable.", "Without a U, the gap in r²SCAN+rVV10 of a compound with moments on an open d shell can be several times too narrow.", "r²SCAN+rVV10 can choose the wrong magnetic order, or give one to a crystal that really has none."], "caution": "Some of these results are doubtful; see the notes after them.", "values": {"formation_energy_eV_per_atom": -0.26, "energy_above_hull_meV_per_atom": 371, "cohesive_energy_eV_per_atom": 4.77, "band_gap_eV": 1.62, "gap_is_direct": true, "least_direct_gap_eV": 1.62, "density_g_per_cm3": 2.18, "volume_Å3_per_atom": 10.17, "magnetic_order": "ferromagnetic", "kind_of_order_is_decided_in_this_method": false, "net_moment_μB_per_formula_unit": 1.0, "covalent_groups_of_non_metals_per_formula_unit": {"C6H6NO2": 2, "NO3": 1}, "dimensions_of_bonding": 1, "is_polar": false, "nearest_neighbours_Å": {"C–H": 1.09, "C–N": 1.16, "O–N": 1.23, "C–O": 1.26, "C–C": 1.4, "Cu–O": 1.92, "Ag–N": 2.08}, "neighbours": {"Ag": "2 N at 2.08 and 2.09 Å (166° apart) and 2 O at 2.49 and 2.75 Å [AgN₂O₂, with angles of 48 to 166°]", "Cu": "5 O (4 at 1.92 to 1.94 and 1 at 2.22 Å) [CuO₅ square pyramid]", "C1, C4, C8 and C10": "1 O at 1.26 Å and 2 C at 1.43 to 1.49 Å", "C2 and C6": "1 N at 1.16 Å and 1 C at 1.40 Å (N–C–C 178 to 179°)", "C3 and C5": "3 C at 1.40 to 1.43 Å", "C7, C9, C11 and C12": "3 H at 1.09 to 1.10 Å and 1 C at 1.49 Å", "O1, O2, O4 and O5": "1 C at 1.26 Å and 1 Cu at 1.92 to 1.94 Å (C–O–Cu 124 to 128°)", "O3": "1 N at 1.28 Å, 1 Cu at 2.22 Å (N–O–Cu 135°) and 1 Ag at 2.49 Å", "O6": "1 N at 1.25 Å and 1 Ag at 2.75 Å (N–O–Ag 90°)", "O7": "1 N at 1.23 Å", "N1 and N2": "1 C at 1.16 Å and 1 Ag at 2.08 to 2.09 Å (C–N–Ag 162 to 175°)", "N3": "3 O (1 at 1.23, 1 at 1.25 and 1 at 1.28 Å)", "H1, H2, H3, H4, H5, H6, H7, H8, H9, H10, H11 and H12": "1 C at 1.09 to 1.10 Å"}, "lowest_mixture_of_other_formulas": [{"formula": "NH4HCO3", "space_group": "Pccn", "share_of_atoms": 0.625, "formation_energy_eV_per_atom": -0.965, "structure_is_from": "the Materials Project"}, {"formula": "C", "share_of_atoms": 0.267}, {"formula": "NH4CH2O2N", "space_group": "Ibam", "share_of_atoms": 0.038, "formation_energy_eV_per_atom": -0.731, "structure_is_from": "the Materials Project"}, {"formula": "Ag", "share_of_atoms": 0.028}, {"formula": "Cu", "share_of_atoms": 0.028}, {"formula": "N2", "space_group": "P4_2/mnm", "share_of_atoms": 0.014, "formation_energy_eV_per_atom": -0.047, "structure_is_from": "the Materials Project"}], "energy_above_that_mixture_meV_per_atom": 371}, "structure": {"cell": {"a": 7.651, "b": 8.145, "c": 13.369, "alpha": 90.1, "beta": 99.33, "gamma": 116.65}, "sites": [["Ag", "2i", 0.0831, 0.0984, 0.3184], ["Cu", "2i", 0.1, 0.5553, 0.8338], ["C", "2i", 0.0734, 0.6703, 0.354], ["C", "2i", 0.0814, 0.879, 0.1161], ["C", "2i", 0.0849, 0.7794, 0.0314], ["C", "2i", 0.0911, 0.3051, 0.0447], ["C", "2i", 0.1186, 0.3556, 0.6323], ["C", "2i", 0.1354, 0.29, 0.5391], ["C", "2i", 0.2507, 0.7753, 0.4354], ["C", "2i", 0.2641, 0.7651, 0.0293], ["C", "2i", 0.2724, 0.2907, 0.0287], ["C", "2i", 0.2943, 0.4369, 0.7091], ["C", "2i", 0.432, 0.8536, 0.1173], ["C", "2i", 0.4862, 0.4599, 0.6837], ["O", "2i", 0.1022, 0.6063, 0.276], ["O", "2i", 0.1041, 0.3977, 0.1232], ["O", "2i", 0.1763, 0.8027, 0.7464], ["O", "2i", 0.2874, 0.6817, 0.9576], ["O", "2i", 0.2948, 0.4896, 0.7976], ["O", "2i", 0.2984, 0.0191, 0.647], ["O", "2i", 0.4366, 0.8391, 0.6838], ["N", "2i", 0.0845, 0.9649, 0.1861], ["N", "2i", 0.151, 0.2371, 0.4621], ["N", "2i", 0.3074, 0.8873, 0.6914], ["H", "2i", 0.2348, 0.8777, 0.4805], ["H", "2i", 0.235, 0.1521, -0.0013], ["H", "2i", 0.2705, 0.6783, 0.4872], ["H", "2i", 0.3377, 0.3841, 0.9714], ["H", "2i", 0.3837, 0.8423, 0.4017], ["H", "2i", 0.3814, 0.33, 0.0987], ["H", "2i", 0.3805, 0.8056, 0.1884], ["H", "2i", 0.3978, 0.4931, 0.2489], ["H", "2i", 0.4703, 0.3317, 0.649], ["H", "2i", 0.4473, 0.1782, 0.8911], ["H", "2i", 0.4859, 1.0032, 0.1222], ["H", "2i", 0.4706, 0.4368, 0.3718]], "relaxed_in": "r²SCAN+rVV10", "before_relaxation": {"source": "a measured one from the Crystallography Open Database", "space_group": "P-1", "cell": {"a": 7.773, "b": 8.421, "c": 13.455, "alpha": 91.19, "beta": 97.69, "gamma": 117.24}, "sites": [["Ag", "2i", 0.0691, 0.0955, 0.3157], ["Cu", "2i", 0.1022, 0.5601, 0.8316], ["C", "2i", 0.066, 0.6669, 0.3529], ["C", "2i", 0.0756, 0.8745, 0.1149], ["C", "2i", 0.0809, 0.7751, 0.0299], ["C", "2i", 0.0913, 0.3086, 0.0447], ["C", "2i", 0.1228, 0.3563, 0.6333], ["C", "2i", 0.1391, 0.2884, 0.54], ["C", "2i", 0.2398, 0.7692, 0.4335], ["C", "2i", 0.2576, 0.7643, 0.0264], ["C", "2i", 0.2714, 0.2956, 0.028], ["C", "2i", 0.2938, 0.4362, 0.7086], ["C", "2i", 0.4235, 0.8527, 0.1128], ["C", "2i", 0.4834, 0.4521, 0.6844], ["O", "2i", 0.0962, 0.6034, 0.2754], ["O", "2i", 0.102, 0.3983, 0.1234], ["O", "2i", 0.1711, 0.7955, 0.7428], ["O", "2i", 0.2833, 0.6838, 0.9544], ["O", "2i", 0.2945, 0.4943, 0.7958], ["O", "2i", 0.3057, 0.0147, 0.6527], ["O", "2i", 0.4387, 0.8409, 0.687], ["N", "2i", 0.074, 0.9574, 0.1836], ["N", "2i", 0.1498, 0.2325, 0.463], ["N", "2i", 0.3093, 0.884, 0.6929], ["H", "2i", 0.2251, 0.8654, 0.4673], ["H", "2i", 0.2357, 0.1711, 0.0063], ["H", "2i", 0.2485, 0.6879, 0.4826], ["H", "2i", 0.3311, 0.3728, 0.9758], ["H", "2i", 0.3595, 0.8213, 0.4031], ["H", "2i", 0.3653, 0.3344, 0.0908], ["H", "2i", 0.3771, 0.8077, 0.1757], ["H", "2i", 0.417, 0.5012, 0.2548], ["H", "2i", 0.4646, 0.3338, 0.6604], ["H", "2i", 0.4702, 0.1747, 0.8975], ["H", "2i", 0.4717, 0.9828, 0.1165], ["H", "2i", 0.4735, 0.4657, 0.368]]}}, "measured": ["Measured at 150 K: a = 7.773 Å, b = 8.421 Å, c = 13.455 Å, α = 91.19°, β = 97.69° and γ = 117.24° (Burrows et al., Dalton transactions, 2007; COD 7005412). The relaxed volume is 5.2% smaller. In the measured cell, the relaxed fractional coordinates put every atom but H within 0.11 Å of its measured place, and every H within 0.25 Å. A measured place of H is often rough, above all where it was found with X-rays, which hardly see H and put it too near the atom that it is bonded to."], "notes_on_the_results": {"notes": ["DFT reaches this structure both by itself and after a learned potential has taken the relaxation's first steps. No distortion of lower symmetry was looked for, except any that an order of spins or orbitals brings, so the crystal may be unstable against one.", "The lowest orders that were compared lie within 1 meV per magnetic atom of each other, so in this method the crystal would order only below about 10 K, if at all, unless other pairs of spins couple more strongly.", "Its volume ends 5% smaller than in the measured structure from which it began. The calculation leaves out thermal and zero-point expansion.", "Through its 5 O, Cu shares a corner with 1 N. Through its 3 O, N3 shares a corner with 1 Cu. That count leaves out Ag and C.", "The strongest bonds, judged by their lengths, form chains, and the shortest contact between those is O–H at 2.28 Å. Between atoms other than H it is C–O at 3.04 Å.", "The formation energy is relative to fcc Ag, fcc Cu, graphite, O₂ molecules, N₂ molecules and H₂ molecules.", "The magnetic order is undecided, since the lowest states are too close to rank with confidence.", "The band gap is direct, at the zone-boundary point k = (0.5, 0, 0). Both edges of the gap belong to the minority spin. The conduction bands are as low at the zone-boundary point k = (0.5, −0.5, 0), to within 0.01 eV. Here k is in the reciprocal axes of the conventional cell."]}, "run_times": {"relaxation_and_ground_state": ["The learned potential PET-MAD, first guess at the structure, which DFT may not use (72 atoms): 63 s on 4 vCPUs (AMD EPYC).", "r²SCAN+rVV10 single point, 25 runs: from 9 s (72 atoms, 12 k-points, light settings) to 35 s (144 atoms, 9 k-points, spin-polarised, light settings) on 16 vCPUs (AMD EPYC), summing to 10 min.", "r²SCAN+rVV10 relaxation, 5 runs (72 atoms, spin-polarised): from 30 s (18 k-points, 2 steps) to 1.9 min (18 k-points, 16 steps) on 16 vCPUs (AMD EPYC), summing to 6.3 min.", "r²SCAN+rVV10 single point with band energies, 2 runs (72 atoms, 60 k-points, spin-polarised): 87 s (bands at 44 k-points) and 2.1 min (bands at 65 k-points) on 16 vCPUs (AMD EPYC).", "Together these used 5.4 vCPU-hours."]}}